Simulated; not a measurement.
{"title": "F₂ breaking its F–F bond, on bare monoclinic WO₃(001)", "sort": "an etchant's dissociation", "process": "chemical etching, by neutral molecules or atoms in a vacuum, with no ions, light or solvent", "equation": "the surface + F₂(g) → F (on 1 O) + F (on 1 W)", "notation": "A star marks an atom that is bound to the rest of the solid, a dot a dangling bond, and (g) one molecule or atom in the gas.", "surface": "bare monoclinic WO₃(001).", "molecules": ["F₂, fluorine"], "series": [{"series": "A molecule breaks one of its bonds on a bare surface (the surface: bare monoclinic WO₃(001))", "what_changes": "the etchant", "here": "F₂"}, {"series": "A molecule breaks one of its bonds on a bare surface (the etchant: F₂)", "what_changes": "the surface and its site", "here": "bare monoclinic WO₃(001)"}], "method": {"slab": "The slab was cut from the bulk crystal, with 4 layers of octahedra, of which the lowest 2 are held. Half of the outer W keep their upright O. Its back is bare and relaxed. For this record DFT relaxed all but the 64 held atoms of the slab's 128 (W₃₂O₉₆), in a periodic cell of 10.42 by 10.42 Å at 90° (1.08 nm²) that is 30 Å high.", "dft": "Plane-wave PAW DFT, with a cutoff of 570 eV (around which the plane waves fade out), a 2×2 mesh of k-points shifted from Γ by 0.5 and 0.5 of a step, Gaussian smearing of 0.01 eV and a dipole correction. Each gas is one molecule in a box, at the same cutoff. Structures were converged on r²SCAN+rVV10's own forces, to 0.03 eV/Å unless a doubt says otherwise, by our optimiser, in which a learned potential only chooses the next point. Each energy is then a single point with a search for lower electronic states, magnetic ones included. The values in HSE06-D3(BJ), rev-vdW-DF2, RPBE and ωB97M-V are such single points on r²SCAN+rVV10's structures, and not those methods' own minima or saddles. RPBE has no dispersion term, so can put a state that dispersion binds, as it does a large adsorbed molecule, far too high.", "search": "Paths were searched with the potential PET-MAD (PET-MAD-S 1.6, learned from r²SCAN without spin), with D3(BJ) added. From 9 choices of reacting atoms it relaxed 112 poses with the bonds half made, tried to climb from 16 of them to saddles, and drove the bonds from 10 other starts, and found 10 paths, repeats included. 3 of the lowest paths were then tried in DFT. The record gives one that runs downhill from the gas if there is one, and otherwise the lowest, preferring those without side reactions. Each saddle has a negative curvature in DFT, and was followed down on both sides. A lower path, or another reaction altogether, may exist. Any barrier between the gas and the path's start wasn't searched for in DFT. Beside those counts, a second search from 40 new starts, with another learned potential, offered DFT two further paths. The lowest product was sought from poses of the whole gas, and then by 427 relaxations in another learned potential, with the fragments set down at random sites or as in like cases' products. DFT relaxed 4 of the forms that those searches gave. The times that are listed leave out those searches' runs on the potentials.", "zero_point_terms": "They are harmonic, from the vibrations of 10 atoms at and around the reacting bonds, with all the others held.", "warnings": "The optimiser's points go through the program's interface for dynamics, which can warn of a trajectory's energy whenever the search jumps to an unrelated structure. A real change of electronic state at a given structure shows against its single point, and is then listed as a doubt."}, "known_errors": ["This sort of step hasn't been checked against measurements. Where 17 saddles from the same search were set against experiments, mostly for small molecules on silicon and metals, r²SCAN+rVV10's energy from the gas was off by 0.38 eV on average (70% of their mean size), and too low in 16.", "In a random 44 steps with a whole barrier, a harder search from another seed moved that by a mean 0.04 eV (3%), and lowered no highest saddle by over 0.05 eV, but in two it found only a barrier 0.3 or 0.5 eV (5 or 48%) higher. Of eight with a partial or stray path, it lowered one by 1.05 eV (75% of those barriers' mean). Of 11 with no barrier, it gave a saddle in one. ", "Energies are electronic ones, extrapolated to no smearing, with no zero-point, thermal or entropy terms and no spin–orbit coupling. They hold for this slab and coverage, and the slab's size wasn't varied for this case.", "The usual search tries only some starts, at nearby pairs of sites, so for a dissociation it can miss a much easier route, such as an attack from another side or by a farther atom."], "doubts": ["The crystal's relaxed lattice is up to 2.5% from the measured one (Acta Cryst. B 25, 1420), and the slab's W planes lie 3 to 4% further apart than in that relaxed crystal.", "Some of these results are doubtful; see the notes after them."], "reacting_bonds": {"mechanism_searched": "One F–F bond parts. The halves were drawn towards open atoms of the surface, but are free to end anywhere, or to part further.", "site_and_mechanism": "with F drawn to W and F to O", "bonds_to_break": ["F129–F130"], "pairs_that_the_search_drew_together": ["W107–F129", "O127–F130"]}, "outcome": "One saddle was found on the path.", "values": [{"quantity": "barrier", "definition": "The energy of the saddle less that of the path's start.", "eV": {"r²SCAN+rVV10": 0.11, "HSE06-D3(BJ)": 0.74, "rev-vdW-DF2": -0.01, "RPBE": 0.25, "ωB97M-V": 0.8}, "agreement": "The slab's 4 methods with dispersion lie on both sides of zero, and span 0.81 eV, or 736% of r²SCAN+rVV10's value.", "zero_point_term_to_add_eV": {"r²SCAN+rVV10": -0.01}}, {"quantity": "saddle's energy from the gas", "definition": "The energy of the saddle less that of the reactants apart. It's negative where the saddle lies below the gas's level.", "eV": {"r²SCAN+rVV10": -0.21, "HSE06-D3(BJ)": 0.66, "rev-vdW-DF2": -0.22, "RPBE": 0.44, "ωB97M-V": 0.61}, "agreement": "The slab's 4 methods with dispersion disagree on the sign, and span 0.88 eV, or 419% of r²SCAN+rVV10's value. RPBE, without dispersion, has the opposite sign to r²SCAN+rVV10.", "zero_point_term_to_add_eV": {"r²SCAN+rVV10": 0.02}}, {"quantity": "reverse barrier", "definition": "The energy of the saddle less that of the path's end.", "eV": {"r²SCAN+rVV10": 1.35, "HSE06-D3(BJ)": 1.61, "rev-vdW-DF2": 1.11, "RPBE": 0.9, "ωB97M-V": 1.91}, "agreement": "The slab's 4 methods with dispersion span 0.80 eV, or 59% of r²SCAN+rVV10's value.", "zero_point_term_to_add_eV": {"r²SCAN+rVV10": -0.04}}, {"quantity": "largest rise", "definition": "Each method's own largest rise from one state to a later one, between the reactants and the products, among the states that it calculated. In r²SCAN+rVV10 it's from the path's start to the saddle.", "eV": {"r²SCAN+rVV10": 0.11, "HSE06-D3(BJ)": 0.74, "rev-vdW-DF2": 0.0, "RPBE": 0.44, "ωB97M-V": 0.8}, "agreement": "The slab's 4 methods with dispersion span 0.80 eV, or 727% of r²SCAN+rVV10's value.", "zero_point_term_to_add_eV": {"r²SCAN+rVV10": -0.01}}, {"quantity": "adsorption energy", "definition": "The energy of the path's start less that of the reactants apart. It's negative where the gas binds, before it reacts. Only places near the reacting sites were searched.", "eV": {"r²SCAN+rVV10": -0.32, "HSE06-D3(BJ)": -0.08, "rev-vdW-DF2": -0.21, "RPBE": 0.19, "ωB97M-V": -0.19}, "agreement": "The slab's 4 methods with dispersion agree on the sign, and span 0.24 eV, or 75% of r²SCAN+rVV10's value. RPBE, without dispersion, has the opposite sign to r²SCAN+rVV10.", "zero_point_term_to_add_eV": {"r²SCAN+rVV10": 0.03}}, {"quantity": "reaction energy", "definition": "The energy of the path's end less that of the reactants apart. It's negative where the step releases energy. The product is the minimum in which this path ends, and may not be the lowest.", "eV": {"r²SCAN+rVV10": -1.56, "HSE06-D3(BJ)": -0.95, "rev-vdW-DF2": -1.32, "RPBE": -0.46, "ωB97M-V": -1.3}, "agreement": "The slab's 4 methods with dispersion agree on the sign, and span 0.61 eV, or 39% of r²SCAN+rVV10's value. RPBE, without dispersion, has the same sign as r²SCAN+rVV10.", "zero_point_term_to_add_eV": {"r²SCAN+rVV10": 0.05}}], "rate_constants": {"about": "log₁₀ of rates in s⁻¹ over one saddle at one site, by harmonic transition-state theory. Each takes its method's energies, and r²SCAN+rVV10's quantum vibrations of the atoms that the zero-point terms cover, with those under 50 cm⁻¹ raised to that. The spread is that of the methods with dispersion. It isn't the whole error, since tunnelling, other paths, anharmonic motion and the other atoms' entropy are left out. None is given where a barrier is too low for the theory, or from a molecule that the method binds by under 3kT. They haven't been checked against measurements, and aren't rates of growth or etching.", "tables": [{"of": "From the gas over the saddle. It's for a free site and an ideal gas at 1 Torr, and holds while adsorbed molecules mostly desorb again. None is given where they would mostly fill the site.", "rates": [{"celsius": 25, "log10_per_second": {"r²SCAN+rVV10": 4.9, "HSE06-D3(BJ)": -9.7, "rev-vdW-DF2": null, "RPBE": -6.0, "ωB97M-V": -8.9}}, {"celsius": 250, "log10_per_second": {"r²SCAN+rVV10": 3.6, "HSE06-D3(BJ)": -4.7, "rev-vdW-DF2": 3.7, "RPBE": -2.6, "ωB97M-V": -4.3}, "spread_in_decades": 8.4}, {"celsius": 600, "log10_per_second": {"r²SCAN+rVV10": 3.1, "HSE06-D3(BJ)": -1.9, "rev-vdW-DF2": 3.1, "RPBE": -0.7, "ωB97M-V": -1.7}, "spread_in_decades": 5.0}]}, {"of": "From the path's start over the saddle. The molecule can desorb instead, so this doesn't rank gases by how readily they react.", "rates": [{"celsius": 25, "log10_per_second": {"r²SCAN+rVV10": 9.7, "HSE06-D3(BJ)": null, "rev-vdW-DF2": null, "RPBE": null, "ωB97M-V": -2.0}}, {"celsius": 250, "log10_per_second": {"r²SCAN+rVV10": 10.3, "HSE06-D3(BJ)": null, "rev-vdW-DF2": null, "RPBE": null, "ωB97M-V": 3.7}}, {"celsius": 600, "log10_per_second": {"r²SCAN+rVV10": 10.7, "HSE06-D3(BJ)": null, "rev-vdW-DF2": null, "RPBE": null, "ωB97M-V": null}}]}, {"of": "Backwards from the path's end over the saddle.", "rates": [{"celsius": 25, "log10_per_second": {"r²SCAN+rVV10": -9.8, "HSE06-D3(BJ)": -14.2, "rev-vdW-DF2": -5.7, "RPBE": -2.1, "ωB97M-V": -19.3}, "spread_in_decades": 13.6}, {"celsius": 250, "log10_per_second": {"r²SCAN+rVV10": -0.2, "HSE06-D3(BJ)": -2.6, "rev-vdW-DF2": 2.2, "RPBE": 4.2, "ωB97M-V": -5.6}, "spread_in_decades": 7.8}, {"celsius": 600, "log10_per_second": {"r²SCAN+rVV10": 5.0, "HSE06-D3(BJ)": 3.5, "rev-vdW-DF2": 6.4, "RPBE": 7.6, "ωB97M-V": 1.8}, "spread_in_decades": 4.6}]}]}, "notes": ["A separate search over sites and conformers found no product of this equation alone that lies more than 0.05 eV below this path's.", "HSE06-D3(BJ)'s values are less sure, since the program warned of the surface before the step, the path's start, the saddle and the path's end (dispersion reference change).", "D3's coefficients for W switch near these structures, by a step of about 0.15 eV for each such atom, so HSE06-D3(BJ)'s values, and any that build on them, are less sure."], "states": {"about": "All of these are r²SCAN+rVV10's, unless a key names another method. An atom's number is its place in the cell, and a bonded neighbour is any atom within about 1.3 times the sum of the covalent radii, which at a saddle can be a mere contact. Energies count from the surface before the step, with any arriving gas far away. An imaginary wavenumber is from DFT's curvature along a direction that the optimiser's model gave, so its size is a lower limit. A slab's gap and edges are those of the whole thin slab at its k-points, surface states and underside included, so they aren't the material's own. Those points omit Γ, so they can overstate even the slab's gap, and serve only to compare states. Where a molecule has no bound empty level, its LUMO is a state of its box. The dipole is the whole cell's, and is positive where its positive end is on top.", "in_order": [{"state": "the surface before the step", "is": "a minimum", "bonded_neighbours_Å": {"W107": "O95 1.73, O101 1.85, O121 1.87, O105 1.90, O123 1.92", "O127": "W115 1.69"}, "bader_charges_e": {"W107": 3.13, "O127": -0.79}, "gap_eV": {"r²SCAN+rVV10": 2.05, "HSE06-D3(BJ)": 2.95}, "band_edges_from_the_vacuum_eV": {"r²SCAN+rVV10": {"highest_filled": -8.37, "lowest_empty": -6.32}, "HSE06-D3(BJ)": {"highest_filled": -9.12, "lowest_empty": -6.17}}, "dipole_e_Å": -0.01}, {"state": "the arriving gas", "is": "a molecule of F₂", "lengths_Å": {"F129–F130": 1.4}, "bonded_neighbours_Å": {"F129": "F130 1.40", "F130": "F129 1.40"}, "bader_charges_e": {"F129": 0.0, "F130": 0.0}, "homo_lumo_gap_eV": {"r²SCAN+rVV10": 4.73, "HSE06-D3(BJ)": 7.19}}, {"state": "the path's start", "is": "a minimum", "energy_eV": -0.32, "lengths_Å": {"F129–F130": 1.42, "W107–F129": 2.55, "O127–F130": 2.68}, "bonded_neighbours_Å": {"W107": "O95 1.73, O101 1.85, O121 1.87, O105 1.90, O123 1.92, F129 2.55", "O127": "W115 1.69", "F129": "F130 1.42, W107 2.55", "F130": "F129 1.42"}, "bader_charges_e": {"W107": 3.14, "O127": -0.8, "F129": -0.06, "F130": 0.02, "sum over the atoms from the gas": -0.04}, "gap_eV": {"r²SCAN+rVV10": 1.8, "HSE06-D3(BJ)": 2.96}, "dipole_e_Å": 0.04}, {"state": "the saddle", "is": "a saddle", "energy_eV": -0.21, "lengths_Å": {"F129–F130": 1.6, "W107–F129": 2.33, "O127–F130": 1.92}, "imaginary_wavenumber_per_cm": 119, "bonded_neighbours_Å": {"W107": "O95 1.73, O101 1.86, O121 1.89, O105 1.90, O123 1.92, F129 2.33", "O127": "W115 1.74", "F129": "F130 1.60, W107 2.33", "F130": "F129 1.60"}, "bader_charges_e": {"W107": 3.17, "O127": -0.69, "F129": -0.26, "F130": -0.07, "sum over the atoms from the gas": -0.33}, "gap_eV": {"r²SCAN+rVV10": 1.44, "HSE06-D3(BJ)": 2.55}, "dipole_e_Å": -0.13}, {"state": "the path's end", "is": "a minimum", "energy_eV": -1.56, "lengths_Å": {"F129–F130": 2.95, "W107–F129": 1.9, "O127–F130": 1.42}, "bonded_neighbours_Å": {"W107": "O95 1.79, O121 1.81, O101 1.91, O123 1.91, O105 2.07, F129 1.90", "O127": "F130 1.42, W115 1.93", "F129": "W107 1.90", "F130": "O127 1.42"}, "bader_charges_e": {"W107": 3.24, "O127": -0.37, "F129": -0.65, "F130": -0.16, "sum over the atoms from the gas": -0.81}, "gap_eV": {"r²SCAN+rVV10": 1.97, "HSE06-D3(BJ)": 2.86}, "dipole_e_Å": -0.28}]}, "structures": {"about": "Positions in Å of the reacting groups and the atoms that hold them, with the vacuum along +z. The minima and saddles are r²SCAN+rVV10's. The slab is periodic in its plane, so two bonded atoms may be printed a cell apart.", "the path's start": "O95 9.05 6.12 17.76; O101 10.86 7.31 19.55; O105 10.57 4.72 19.72; W107 9.39 6.18 19.45; W115 12.03 3.57 20.19; O121 8.29 7.56 20.04; O123 8.04 4.98 20.11; O127 11.79 3.48 21.86; F129 9.53 6.55 21.97; F130 10.41 5.65 22.62", "the saddle": "O95 9.05 6.15 17.77; O101 10.88 7.29 19.53; O105 10.58 4.66 19.53; W107 9.41 6.15 19.46; W115 12.06 3.58 20.09; O121 8.29 7.57 20.02; O123 8.04 4.96 20.07; O127 11.72 3.54 21.80; F129 9.64 6.33 21.78; F130 10.62 5.09 22.04", "the path's end": "O95 9.12 6.17 17.75; O101 10.93 7.32 19.41; O105 10.56 4.59 19.37; W107 9.34 6.26 19.53; W115 12.01 3.65 19.79; O121 8.29 7.67 19.94; O123 7.98 4.98 19.95; O127 11.59 3.46 21.66; F129 9.89 6.02 21.33; F130 10.23 3.14 21.87"}, "notes_on_the_results": {"doubts": ["Another proposed path, which might be lower, came to nothing in DFT. The path has a hump, at which no saddle was found."]}, "run_times": ["search for the step's paths with the learned potential PET-MAD and D3(BJ) (130 atoms): 2,184 s on 16 vCPUs (Intel Xeon).", "starts for a second search with the learned potential PET-MAD and D3(BJ) (130 atoms): 406 s on 8 vCPUs (Intel Xeon).", "searches for saddles and their ends with a learned potential, and not DFT (130 atoms): 76 s on one shared H100.", "single points on a second search's paths with the learned potential PET-MAD and D3(BJ) (130 atoms): 159 s on 4 vCPUs (Intel Xeon).", "r²SCAN+rVV10 relaxation, with the learned potential PET-MAD choosing the steps, 8 runs (128 to 130 atoms): 128 to 873 s each on 16 vCPUs (AMD EPYC, AMD EPYC 9755, Intel Xeon, Intel Xeon 6975P-C).", "r²SCAN+rVV10 single point, with a search for lower electronic states, 11 runs (128 to 130 atoms): 402 to 1,373 s each on 16 vCPUs (AMD EPYC 9755, Intel Xeon, Intel Xeon 6975P-C).", "r²SCAN+rVV10 relaxation of a molecule in the DFT code, with the learned potential PET-MAD choosing the steps (2 atoms): 16 s on 8 vCPUs (AMD EPYC).", "r²SCAN+rVV10 single point of a molecule in the DFT code, with a search for lower electronic states (2 atoms): 18 s on 8 vCPUs (AMD EPYC).", "r²SCAN+rVV10 search for saddles and their ends in the DFT code, with the learned potential PET-MAD choosing the steps (130 atoms): 22,761 s on 16 vCPUs (Intel Xeon).", "rev-vdW-DF2 single point of a molecule in the DFT code, with a search for lower electronic states (2 atoms): 8 s on 8 vCPUs (AMD EPYC).", "RPBE single point of a molecule in the DFT code, with a search for lower electronic states (2 atoms): 5 s on 8 vCPUs (AMD EPYC).", "HSE06-D3(BJ) single point of a molecule in the DFT code, with a search for lower electronic states (2 atoms): 14 s on 8 vCPUs (AMD EPYC).", "ωB97M-V single point of a molecule in the DFT code, with a search for lower electronic states (2 atoms): 33 s on 8 vCPUs (AMD EPYC).", "rev-vdW-DF2 single point, with a search for lower electronic states (128 atoms): 134 s on 16 vCPUs (AMD EPYC 9R45).", "RPBE single point, with a search for lower electronic states (128 atoms): 326 s on 16 vCPUs (AMD EPYC).", "HSE06-D3(BJ) single point, with a search for lower electronic states (128 atoms): 2,404 s on 16 vCPUs (Intel Xeon).", "a run of the DFT code that needed more memory (128 atoms): 2,837 s on 16 vCPUs (Intel Xeon).", "ωB97M-V single point, with a search for lower electronic states (128 atoms): 95 s on one H100.", "rev-vdW-DF2 single points on 3 structures in the DFT code, with a search for lower electronic states (130 atoms): 1,330 s on 16 vCPUs (Intel Xeon Platinum 8488C).", "RPBE single points on 3 structures in the DFT code, with a search for lower electronic states (130 atoms): 467 s on 16 vCPUs (AMD EPYC).", "HSE06-D3(BJ) single points on 3 structures in the DFT code, with a search for lower electronic states (130 atoms): 129 s on one H100.", "ωB97M-V single points on 3 structures in the DFT code, with a search for lower electronic states (130 atoms): 358 s on one H100.", "r²SCAN+rVV10 force constants by finite differences in the DFT code, 4 runs (128 to 130 atoms): 822 to 2,335 s each on 16 vCPUs (AMD EPYC, Intel Xeon).", "r²SCAN+rVV10 force constants by finite differences in the DFT code (2 atoms): 20 s on 8 vCPUs (AMD EPYC)."]}